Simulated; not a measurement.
{"formula": "ZrPdPtIn", "space_group": "F-43m", "property": "Bader charges", "method": {"name": "r²SCAN, with Bader's analysis of the density", "program": "our DFT code", "known_error": "In our tests on over 100 crystals, our DFT code's and VASP's mean charges of an element differed by 0.01 e in the median, and by about 0.3 e at most, in perchlorates, where our DFT code's match a calculation with all the electrons."}, "notes": ["A Bader charge is not an oxidation state: in a salt it's usually smaller, and in an alloy it also counts how the atoms share the space.", "Our own script averages the atoms' charges, and gives any maximum of the density on a bond between two like atoms of a non-metal or metalloid to those atoms.", "Electrons between the atoms, as in an electride, count as an atom's unless the density has a maximum there.", "The values leave out spin–orbit coupling."], "values": {"mean_charges_e": {"Zr": 1.79, "Pd": -0.82, "Pt": -1.47, "In": 0.5}, "mean_basin_volumes_Å3": {"Zr": 13.2, "Pd": 19.1, "Pt": 22.9, "In": 16.4}}, "structure": {"cell": {"a": 6.593}, "sites": [["Zr", "4a", 0, 0, 0], ["Pd", "4c", 0.25, 0.25, 0.25], ["Pt", "4d", 0.75, 0.75, 0.75], ["In", "4b", 0.5, 0.5, 0.5]], "relaxed_in": "r²SCAN", "starting_structure": "a calculated one from the Alexandria database"}, "ground_state": {"method": "r²SCAN", "program": "our DFT code", "energy_above_hull_meV_per_atom": 30, "magnetic_order": "none"}, "run_times": {"this_property": ["Our DFT code, r²SCAN single point with Bader charges (4 atoms, 14×14×14 k-mesh): 12 s on 4 vCPUs (AMD EPYC)."]}}